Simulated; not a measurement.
{"formula": "NiRh4Zn5", "space_group": "P4/mmm", "property": "optical response and colour of a metal", "method": {"name": "r²SCAN", "program": "dft", "known_error": "In our tests on 21 metals, its reflectance near 633 nm missed the measured one by 4 percentage points in the median, but by 19 to 28 in copper, TiN and AuAl₂, and in an earlier test by 38 in VN."}, "notes": ["The spectrum is that of independent particles, without local fields or spin–orbit coupling. The free electrons' damping isn't calculated, but taken as 0.1 eV. The transitions between bands are smeared by 0.1 eV, and their lifetimes, which would smooth peaks and dips, are left out.", "A reflectance is a flat surface's at normal incidence, and the colour is that of its mirror reflection in daylight. They and ε are means over polarisations. The film is free-standing and has that mean ε, and the sunlight is AM1.5G. The sphere is far smaller than the wavelength, and a value for a range is a mean over photon energy.", "The lowest plasmon is taken as the first energy at which ε₁ rises through zero with an ε₂ under 2, or under 5 if that zero is sharp. The strongest peak of energy loss can lie far higher. Over 8 eV ε₁ often grazes zero, so the plasmon can be many eV wide, and another zero could have counted. Its energy hasn't been tested against measurement."], "structure": {"cell": {"a": 2.969, "c": 14.71}, "sites": [["Ni", "1a", 0, 0, 0], ["Rh", "2g", 0, 0, 0.1925], ["Rh", "2g", 0, 0, 0.398], ["Zn", "1d", 0.5, 0.5, 0.5], ["Zn", "2h", 0.5, 0.5, 0.0924], ["Zn", "2h", 0.5, 0.5, 0.2955]], "relaxed_in": "r²SCAN", "starting_structure": "a calculated one from the Alexandria database"}, "values": {"unscreened_plasma_energy_of_free_electrons_eV": 5.9, "least_unscreened_plasma_energy_over_polarisations_eV": 4.79, "polarisation_of_plasmon_and_onset": "across c", "lowest_plasmon_eV": 18.7, "interband_onset_eV": null, "reflectance_percent": {"450 nm": 50, "550 nm": 52, "633 nm": 52, "650 nm": 53}, "permittivity_at_633_nm": {"ε1": -2.7, "ε2": 14}, "interband_ε2": {"0.5 eV": 65, "0.75 eV": 27, "1 eV": 18, "1.25 eV": 15, "1.5 eV": 13, "2 eV": 14, "3 eV": 11, "5 eV": 5.6}, "plasmonic_quality_−ε1/ε2_at_633_nm": 0.19, "colour_CIELAB": {"L*": 77, "a*": 0, "b*": 1, "C*": 1}, "sunlight_absorbed_by_an_opaque_piece_percent": 36, "daylight_through_a_10_nm_film_percent": 30, "width_of_hyperbolic_range_eV": 0.0, "absorption_of_a_small_sphere_in_water_um2_per_um3": {"400 to 700 nm": 20, "700 to 1350 nm": 6.7}, "mean_interband_ε2_from_800_to_2500_nm": 23}, "ground_state": {"method": "r²SCAN", "program": "dft", "energy_above_hull_meV_per_atom": 4, "magnetic_order": "none"}, "notes_on_the_results": {"notes": ["The free electrons' plasma energy is 5.90 eV (6.4 across c and 4.8 along c). The plasmon is given for light polarised across c, where the crystal conducts best. That polarisation's ε₁ first rises through zero at 4.52 eV, but with an ε₂ of 5.6 that is too damped to count as a plasmon. The lowest zero that is sharp, or has little loss, is the plasmon at 18.70 eV.", "Up to 8 eV, the mean ε₂ of the transitions between bands has a local peak of 7.8 at 5.7 eV. For light polarised across c, the ε₂ of the transitions between bands is already over 1 at 0.3 eV, the lowest energy that is looked at, so no onset is given. A clear window, in which it stays under 1 just above the plasmon, is looked for only where the plasmon lies under 5 eV.", "At 633 nm, depending on the polarisation, it reflects 50% across c and 56% along c, a contrast of 5 points by the unrounded values.", "Between 0.5 and 5 eV, a small sphere of it in water absorbs with its most prominent peak at 4.42 eV, where its cross-section for each volume is 63 μm² per μm³ and ε is −0.20 + 5.5i. The sphere's plasmon needs ε₁ near −3.5 and a small ε₂.", "From 5.48 eV to 5.78 eV, ε₁ is negative for one polarisation and positive for another, and that is the widest of several such stretches. But to count as hyperbolic it has to be larger in size than ε₂ in both, and no such range is 0.05 eV wide. Within that stretch it comes nearest at 5.68 eV, where ε is 1.5 + 8.2i across c and −1.2 + 7.2i along c."]}, "run_times": {"this_property": ["r²SCAN single point with independent-particle optics (10 atoms, 484 k-points, 242-point k-mesh for the optics, 142 bands, k·p interpolation between the k-points): 1.7 min on 4 vCPUs (AMD EPYC)."]}}